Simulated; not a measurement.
{"formula": "Tl3Ce3PaSe8", "space_group": "R-3m", "property": "magnetic ground state among collinear orders", "method": {"name": "r²SCAN+rVV10", "program": "dft", "known_error": "On compounds of Ce, Yb and the actinides in our tests, it told rightly whether a magnet has a net moment or is an antiferromagnet in 29 of 41, and gave moments to 30 of 43 that have no magnetic order. Its competing phases and elements may have used any of our builds. Put on one zero, their energies agreed within 0.13 meV per atom in nine of ten, but about one magnetic run in fifty ended in another state."}, "notes": ["The moments are spins alone, and a site's is that within a sphere whose radius is about 0.4 of its atom's shortest bond.", "A label such as Se2 counts that element's sites, in the structure's order.", "The values with spin–orbit coupling rest on a further run, with no atom moved and the spins started along c. All the others leave it out. A small change in Ce's spin doesn't show that the coupling matters little.", "Few compounds of Pa have been made, so a missing competing phase is likelier than usual.", "r²SCAN leaves the 4f electron of trivalent Ce at the Fermi level, which can make an insulator a metal. A partly filled 4f shell has several states in r²SCAN, and a calculation can end in one that is up to 0.1 eV per atom above the lowest.", "A partly filled 5f shell has several states in r²SCAN, and a calculation can end in one that is up to 0.1 eV per atom above the lowest, with another gap and another ranking of the magnetic orders.", "The moments on protactinium are the spins alone, without the orbital moment, which opposes the spin and is usually as large or larger. The real moments on protactinium, and their order, may be quite different, or they may vanish.", "r²SCAN puts the filled 5f levels of protactinium too high and the empty ones too low, so the real gap may be much wider than r²SCAN's.", "With spin–orbit coupling a gap in r²SCAN+rVV10 is usually too narrow, so it needn't be nearer the real one than the gap without.", "The moment on Ce is the spin alone, without the orbital moment, which opposes the spin and is usually larger."], "caution": "Some of these results are doubtful; see the notes after them.", "structure": {"cell": {"a": 8.622, "c": 22.869}, "sites": [["Tl", "9d", 0.5, 0, 0.5], ["Ce", "9e", 0.5, 0, 0], ["Pa", "3a", 0, 0, 0], ["Se", "6c", 0, 0, 0.2627], ["Se", "18h", 0.1609, 0.8391, 0.0691]], "relaxed_in": "r²SCAN+rVV10", "starting_structure": "a calculated one from the Alexandria database"}, "values": {"magnetic_order": "ferromagnetic", "kind_of_order_is_decided_in_this_method": false, "net_moment_μB_per_formula_unit": 4.0, "magnetisation_T": 0.095, "site_moments_μB": {"Ce": 1.01, "Pa": 0.94, "Se2": -0.03}, "with_spin_orbit": {"sizes_of_spin_moments_μB": {"Ce": 1.0, "Pa": 0.85}, "net_spin_moment_μB_per_formula_unit": 3.9}, "without_it_on_the_same_k_points": {"sizes_of_spin_moments_μB": {"Ce": 1.01, "Pa": 0.94}, "net_spin_moment_μB_per_formula_unit": 4.0}, "list_of_orders": [{"order": "spins opposed in 2/3 of the Ce–Ce pairs at 4.31 Å, 1/3 at 8.02 Å and 2/3 of the Ce–Pa pairs at 4.31 Å", "energy_meV_per_magnetic_atom": -0.5}, {"order": "spins opposed in 1/3 of the Ce–Ce pairs at 4.31 Å, 2/3 at 8.02 Å and 1/3 of the Ce–Pa pairs at 4.31 Å", "energy_meV_per_magnetic_atom": -0.1}, {"order": "spins opposed in 2/3 of the Ce–Ce pairs at 4.31 Å, 2/3 at 8.02 Å and 1/3 of the Ce–Pa pairs at 4.31 Å", "energy_meV_per_magnetic_atom": -0.1}, {"order": "parallel spins", "energy_meV_per_magnetic_atom": 0}]}, "ground_state": {"method": "r²SCAN+rVV10", "program": "dft", "energy_above_hull_meV_per_atom": 34}, "notes_on_the_results": {"notes": ["By their coarse meshes of k-points, the list's energies can be several meV off.", "The lowest orders that were compared lie within 1 meV per magnetic atom of each other, so in this method the crystal would order only below about 10 K, if at all, unless other pairs of spins couple more strongly.", "The magnetic order is undecided, since the lowest states are too close to rank with confidence. One of them has opposed spins and no net moment, and the values are for another.", "No state is clearly lower than this one, of those found from nine collinear starts. The list's distances and energies, per Ce or Pa atom, are from rougher runs with fewer k-points, on the structure relaxed from parallel spins. With the full k-points, and relaxed only where that promised a gain, the best other state lies 0.2 meV per Ce or Pa atom lower. That is so slight that parallel spins are shown by convention. The gap depends on the order: in r²SCAN+rVV10 and on the same k-points, another state, with opposed spins and no net moment, has a gap that is 0.07 eV wider. The list leaves out further states, from 0.0 up."]}}